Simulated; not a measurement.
{"formula": "Y2In3NpTe6", "space_group": "C2/m", "property": "effective masses", "method": {"name": "r²SCAN+rVV10 without spin–orbit coupling or phonons, as the bare bands' conductivity masses, averaged over each edge's carriers at 300 K", "program": "The DFT code and BoltzTraP2 26.3.1", "known_error": "We have no test on magnets or on f bands, whose masses depend strongly on the functional."}, "notes": ["A carrier's mass is the harmonic mean over directions.", "The distance to the next band is the least at one k-point, among the states within 0.1 eV of the edge.", "The masses are averaged over magnetic domains.", "The moments are held in their order, which a real crystal may have lost at 300 K. Another order, even of nearly the same energy, can halve or double a heavy mass.", "In reality an actinide's 5f bands are much changed by spin–orbit coupling and by correlation, which are left out, so the figures for any edge that is made of them are only a rough guide.", "The remaining notes are on the crystal's structure and ground state.", "A partly filled 5f shell has several states in r²SCAN, and a calculation can end in one that is up to 0.1 eV per atom above the lowest, with another gap and another ranking of the magnetic orders.", "The ground state's moments on neptunium are the spins alone, without the orbital moments that spin–orbit coupling brings. The real moments on neptunium, and their order, may be quite different, or they may vanish.", "The ground state's band edges weren't searched for again with spin–orbit coupling, so its gap with that may be too wide. The ground state's two gaps alone don't show whether spin–orbit coupling has inverted the bands.", "r²SCAN+rVV10 can choose the wrong magnetic order, or give one to a crystal that really has none."], "caution": "The crystal's structure or ground state is in some doubt; see the notes after the results.", "values": {"electron_mass_mₑ": 0.62, "electron_masses_by_direction_mₑ": {"along a": 0.4, "along b": 0.48, "normal to the ab plane": 3.5}, "electron_density_of_states_mass_mₑ": 2.1, "effective_density_of_conduction_states_at_300_K_per_cm3": 7.6e+19, "distance_to_the_next_conduction_band_of_its_spin_eV": 0.03, "hole_mass_mₑ": 0.23, "hole_masses_by_direction_mₑ": {"at 5° from the normal to the ab plane": 0.17, "along b": 0.26, "at 5° from a": 0.3}, "hole_density_of_states_mass_mₑ": 0.23, "effective_density_of_valence_states_at_300_K_per_cm3": 2.8e+18, "distance_to_the_next_valence_band_of_its_spin_eV": 0.95}, "structure": {"cell": {"a": 7.643, "b": 13.226, "c": 8.419, "beta": 107.58}, "sites": [["Y", "4g", 0, 0.1668, 0], ["In", "2c", 0, 0, 0.5], ["In", "4h", 0, 0.3348, 0.5], ["Np", "2b", 0, 0.5, 0], ["Te", "4i", 0.2343, 0, 0.2217], ["Te", "8j", 0.2444, 0.3305, 0.2238]], "relaxed_in": "r²SCAN+rVV10", "starting_structure": "a calculated one from the Alexandria database"}, "ground_state": {"method": "r²SCAN+rVV10", "program": "dft", "energy_above_hull_meV_per_atom": 26, "magnetic_order": "antiferromagnetic"}, "notes_on_the_results": {"notes": ["The magnetic cell is twice as large as the crystal's primitive cell. That folds the bands, so the next band can be the same one, brought from another wavevector.", "The remaining notes are on the crystal's structure and ground state.", "In r²SCAN+rVV10, a gap as narrow as this crystal's is often half the real one, or less."]}, "run_times": {"this_property": ["r²SCAN+rVV10 single point with band energies, with its SCF unconverged, 6 runs (24 atoms, 48 k-points, spin-polarised): from 17 min (bands at 173 k-points) to 32 min (bands at 42 k-points) on 16 vCPUs (Intel Xeon), summing to 2.3 h.", "r²SCAN+rVV10 single point with band energies, 6 runs (24 atoms, 48 k-points, spin-polarised): from 24 min (bands at 320 k-points) to 39 min (bands at 42 k-points) on 32 vCPUs (Intel Xeon), summing to 3.2 h.", "BoltzTraP2, band interpolation and Boltzmann transport (24 atoms, 14 bands, 714 irreducible k-points): 27 s on 4 vCPUs (Intel Xeon).", "Together these used 137 vCPU-hours."]}}